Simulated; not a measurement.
{"material": "amorphous SiO₂/largely crystalline HfO₂ with an oxide layer of 75% Ge and 25% Pa", "family": "dipole layers between amorphous silica and largely crystalline hafnia", "design": {"dopant": "Pa", "codopant": "Ge", "share": 75}, "added_cations_1e14_per_cm2": {"Ge": 5.44, "Pa": 1.81}, "method": "Learned potentials made this structure. NEP89 quenched the two films, and PET-MAD relaxed them, and then, with every mass set to 25 u, melted the middle of the stack at 5000 K, held it at 3200 K for 4.5 ps, cooled it to 1400 K in 9 ps and then to 100 K, and relaxed it. r²SCAN at 500 eV (PAW, Γ point, dipole correction) then relaxed it for up to 12 steps, towards 0.12 eV/Å. Atoms tagged 0 stayed where the potentials put them, and those tagged 2 moved as one body. The undoped stacks' and crystalline oxides' values were calculated beforehand in the DFT code, with the same PAW files. A threshold shift is the vacuum step of a blank, which is the same stack with a layer of HfO₂, less this stack's.", "check_against_measurements": "This method missed its check: for six elements, differences between mean shifts were 0.32 V off, where 0.25 was allowed and predicting no change gives 0.44. That supports a large change's direction, and not its size. The other quantities are unchecked. No measured shift was compared for Ge. No measured shift was compared for Pa.", "limits": "There is no silicon channel, gate metal or fixed charge, and the layer was put at the interface by hand. The potentials have no explicit long-range electrostatics. PET-MAD's energies favour large dipoles more than r²SCAN's do, so it probably exaggerates differences between layers. The slab's free faces can set its gap. The melt's height is fixed by an assumed volume for each oxide, which the added thickness mostly repeats.", "note": "This is one small glass. Its step scatters from glass to glass by 0.6 to 1.2 V, depending on the layer, so only the mean of many is a prediction. A state's shares are as the DFT code divides it among the atoms, and another division would give other shares.", "zero_of_the_shifts": "The blank only adds HfO₂ to HfO₂, which should shift nothing, yet its vacuum step lies 0.26 ± 0.05 V from that of the stack with no layer, for an unknown cause. So the zero of these shifts is unsure by about that much, and those from the blank were mostly more negative than the measured ones. This layer's mean shift is negative from the blank and positive from the stack with no layer, so the calculation doesn't show which way it moves a threshold.", "threshold_shift_of_all_cells_V": {"mean": -0.126, "standard_error": 0.066, "cells": 125, "mean_from_the_stack_with_no_layer": 0.135}, "r2SCAN": {"vacuum_step_hafnia_less_silica_eV": -2.035, "slab_gap_eV": 3.585, "highest_filled_state_shares": {"Si": 0.01, "O": 0.91, "Hf": 0.01, "Ge": 0.01, "Pa": 0.06}, "lowest_empty_state_shares": {"Si": 0.0, "O": 0.12, "Hf": 0.01, "Ge": 0.01, "Pa": 0.87}, "threshold_shift_V": 0.617, "largest_force_left_eV_per_angstrom": 0.089, "dopants": {"Ge": {"effective_coordination_number": 4.17, "oxygen_bond_angstrom": 1.78, "share_of_its_oxygens_on_Si": 0.1, "share_of_its_oxygens_on_Hf": 0.52}, "Pa": {"effective_coordination_number": 5.02, "oxygen_bond_angstrom": 2.147, "share_of_its_oxygens_on_Si": 0.11, "share_of_its_oxygens_on_Hf": 0.44}}, "Si_O_Si_bridges": 45, "oxygens_on_one_Si": 6, "O_O_bonds": 0}, "structure_from_the_learned_potentials": {"cell_angstrom": [10.5, 10.5, 29.0], "elements": "Si O O Si Si Si Si O O Si Si O Si O O O O O O Si O O Si O O O O Si O Si O Si O O O O O O Si O O O Si O Si O Si Si O Si O Si Si O O Si O O O O O O O Si O Si O O O O O O O O O Hf Hf Hf O O O Hf O Hf O Hf O Hf Hf Hf O O O Hf O O Hf Hf O O Hf Hf O O O Hf O O Hf O O Hf O O O O O Hf Hf O O Hf O O Hf O O Hf Hf O O O O O O O O O O O Hf O O O O O O O O O Ge O O O O O Pa O O Ge Pa Ge O O O Ge Ge Ge O", "tags": "0001100000110101011101100110010111110111010011111000110111100100101010101212122222122221221121121121212111221112112121221122122221112112112111221111111111111111111111111", "positions_angstrom": [[0.76, 0.581, 5.73], [4.452, 4.374, 7.896], [8.65, 3.185, 6.619], [3.725, 3.902, 12.112], [10.032, 4.519, 10.351], [4.683, 7.5, 6.429], [5.706, 1.906, 5.822], [0.191, 9.733, 6.436], [2.17, 0.05, 5.077], [8.631, 1.666, 6.03], [6.027, 6.919, 10.335], [4.424, 6.999, 10.113], [9.533, 9.768, 7.579], [0.368, 2.027, 13.426], [4.379, 6.017, 5.816], [0.181, 3.166, 10.965], [1.183, 1.844, 6.655], [2.044, 1.401, 11.414], [8.802, 4.912, 11.303], [7.701, 1.416, 11.425], [5.341, 3.475, 5.557], [5.633, 10.085, 9.214], [7.33, 4.342, 11.614], [3.704, 10.429, 7.332], [3.813, 7.754, 7.785], [4.112, 10.191, 11.368], [0.53, 5.777, 10.405], [9.352, 4.511, 7.222], [2.787, 3.875, 5.919], [1.156, 2.573, 12.126], [4.206, 8.718, 5.439], [9.413, 1.609, 14.032], [10.362, 10.034, 8.952], [7.034, 4.247, 13.187], [9.253, 0.065, 14.501], [6.487, 0.383, 11.684], [7.197, 1.58, 5.279], [6.261, 8.344, 11.145], [3.217, 4.36, 8.968], [6.33, 5.53, 11.087], [8.646, 0.603, 7.272], [3.649, 4.242, 10.502], [1.56, 3.396, 6.866], [2.054, 3.38, 8.411], [3.166, 7.187, 9.116], [2.177, 3.735, 12.611], [0.72, 7.339, 10.655], [3.621, 1.24, 11.118], [1.902, 7.994, 9.724], [7.62, 7.162, 7.578], [9.89, 1.242, 5.036], [4.726, 0.668, 8.362], [5.618, 9.813, 10.836], [4.354, 2.37, 12.052], [8.622, 8.436, 7.575], [9.845, 9.845, 10.472], [7.018, 6.904, 9.055], [3.945, 1.502, 9.525], [4.446, 4.973, 13.059], [9.582, 4.357, 8.819], [0.354, 4.46, 6.587], [9.804, 8.178, 10.498], [4.675, 0.869, 5.102], [4.265, 4.461, 6.271], [8.656, 0.457, 10.506], [3.661, 10.243, 5.707], [2.518, 5.784, 8.726], [8.454, 5.859, 6.994], [0.134, 10.106, 11.888], [5.608, 1.663, 7.439], [7.218, 2.872, 10.847], [6.298, 7.531, 6.691], [10.373, 6.895, 18.533], [6.553, 1.567, 23.961], [4.754, 10.013, 18.117], [5.115, 1.566, 22.436], [8.243, 4.065, 16.237], [10.37, 5.061, 22.431], [6.227, 10.315, 22.149], [8.998, 5.06, 23.9], [3.701, 6.821, 21.956], [10.365, 1.565, 22.433], [1.714, 3.081, 19.335], [5.113, 8.567, 22.441], [3.699, 10.319, 21.953], [7.7, 10.314, 23.534], [8.96, 3.306, 21.948], [0.889, 8.701, 18.711], [7.703, 6.814, 23.534], [7.704, 3.311, 23.532], [1.492, 8.185, 16.819], [4.372, 3.681, 18.08], [3.742, 8.571, 23.913], [6.066, 8.342, 18.496], [7.52, 5.02, 20.01], [8.953, 6.816, 21.949], [3.766, 10.21, 19.828], [8.811, 10.402, 19.884], [1.301, 8.566, 23.961], [10.029, 5.018, 20.273], [2.45, 6.816, 23.538], [8.547, 3.185, 19.784], [6.236, 3.314, 22.14], [10.171, 1.509, 20.308], [10.062, 10.31, 18.236], [0.694, 4.839, 18.577], [0.987, 3.313, 22.14], [6.559, 5.062, 23.961], [3.527, 3.476, 19.913], [3.7, 9.748, 15.582], [10.147, 8.629, 20.352], [2.452, 3.314, 23.535], [7.296, 6.688, 18.186], [1.43, 9.068, 14.384], [0.98, 6.816, 22.148], [7.681, 8.686, 19.663], [0.978, 10.317, 22.147], [8.73, 6.748, 19.787], [2.448, 10.317, 23.537], [8.994, 8.566, 23.904], [6.227, 4.888, 16.205], [6.088, 5.047, 18.43], [3.743, 1.566, 23.91], [3.708, 3.312, 21.952], [6.0, 5.514, 14.289], [6.228, 6.817, 22.15], [1.307, 5.063, 23.961], [10.364, 8.566, 22.433], [5.119, 5.063, 22.437], [8.362, 5.658, 14.964], [9.784, 5.081, 16.981], [1.073, 5.682, 14.658], [8.95, 10.316, 21.947], [4.858, 5.091, 20.299], [9.933, 3.07, 18.268], [6.554, 8.565, 23.964], [4.387, 1.607, 20.234], [5.021, 8.61, 20.337], [1.301, 1.569, 23.962], [2.391, 5.394, 19.863], [0.773, 1.54, 18.378], [2.034, 5.294, 17.19], [3.747, 5.065, 23.906], [8.993, 1.56, 23.906], [2.589, 8.183, 19.727], [6.394, 7.446, 14.097], [9.442, 8.007, 13.628], [1.954, 0.031, 19.112], [6.148, 0.049, 14.668], [8.824, 8.253, 16.212], [3.579, 6.698, 19.968], [5.006, 1.664, 16.356], [4.674, 6.788, 18.493], [9.002, 2.567, 15.256], [6.442, 9.143, 16.66], [7.595, 1.431, 19.808], [10.053, 6.819, 15.623], [3.567, 3.953, 15.369], [8.38, 1.791, 12.811], [2.553, 5.381, 15.543], [7.601, 9.123, 14.515], [5.183, 10.404, 16.243], [1.245, 7.519, 12.173], [2.159, 1.979, 16.961], [3.495, 6.878, 15.244], [3.698, 2.755, 16.672], [2.634, 8.428, 15.495], [0.413, 8.786, 13.025], [7.384, 3.533, 18.029]]}, "structure_after_r2SCAN": {"cell_angstrom": [10.5, 10.5, 29.0], "elements": "Si O O Si Si Si Si O O Si Si O Si O O O O O O Si O O Si O O O O Si O Si O Si O O O O O O Si O O O Si O Si O Si Si O Si O Si Si O O Si O O O O O O O Si O Si O O O O O O O O O Hf Hf Hf O O O Hf O Hf O Hf O Hf Hf Hf O O O Hf O O Hf Hf O O Hf Hf O O O Hf O O Hf O O Hf O O O O O Hf Hf O O Hf O O Hf O O Hf Hf O O O O O O O O O O O Hf O O O O O O O O O Ge O O O O O Pa O O Ge Pa Ge O O O Ge Ge Ge O", "tags": "0001100000110101011101100110010111110111010011111000110111100100101010101212122222122221221121121121212111221112112121221122122221112112112111221111111111111111111111111", "positions_angstrom": [[0.76, 0.581, 5.73], [4.452, 4.374, 7.896], [8.65, 3.185, 6.619], [3.668, 3.866, 12.098], [10.012, 4.503, 10.355], [4.683, 7.5, 6.429], [5.706, 1.906, 5.822], [0.191, 9.733, 6.436], [2.17, 0.05, 5.077], [8.631, 1.666, 6.03], [6.007, 6.912, 10.322], [4.404, 6.978, 10.102], [9.533, 9.768, 7.579], [0.317, 1.979, 13.417], [4.379, 6.017, 5.816], [0.132, 3.133, 10.959], [1.183, 1.844, 6.655], [1.988, 1.355, 11.391], [8.772, 4.89, 11.304], [7.655, 1.402, 11.412], [5.341, 3.475, 5.557], [5.628, 10.082, 9.206], [7.295, 4.322, 11.591], [3.704, 10.429, 7.332], [3.813, 7.754, 7.785], [4.069, 10.159, 11.34], [0.521, 5.751, 10.423], [9.352, 4.511, 7.222], [2.787, 3.875, 5.919], [1.104, 2.526, 12.111], [4.206, 8.718, 5.439], [9.36, 1.544, 14.005], [10.342, 10.031, 8.968], [6.986, 4.202, 13.165], [9.184, -0.008, 14.444], [6.432, 0.388, 11.671], [7.197, 1.58, 5.279], [6.23, 8.338, 11.13], [3.211, 4.36, 8.96], [6.304, 5.525, 11.086], [8.646, 0.603, 7.272], [3.625, 4.241, 10.5], [1.56, 3.396, 6.866], [2.054, 3.38, 8.411], [3.151, 7.178, 9.101], [2.123, 3.69, 12.595], [0.708, 7.319, 10.64], [3.569, 1.206, 11.096], [1.881, 7.978, 9.707], [7.62, 7.162, 7.578], [9.89, 1.242, 5.036], [4.726, 0.668, 8.362], [5.586, 9.803, 10.825], [4.292, 2.336, 12.039], [8.622, 8.436, 7.575], [9.811, 9.816, 10.481], [7.016, 6.896, 9.055], [3.925, 1.491, 9.517], [4.387, 4.925, 13.066], [9.582, 4.357, 8.819], [0.354, 4.46, 6.587], [9.784, 8.148, 10.492], [4.675, 0.869, 5.102], [4.265, 4.461, 6.271], [8.618, 0.422, 10.521], [3.661, 10.243, 5.707], [2.504, 5.78, 8.707], [8.454, 5.859, 6.994], [0.061, 10.048, 11.929], [5.608, 1.663, 7.439], [7.18, 2.855, 10.82], [6.298, 7.531, 6.691], [10.276, 6.798, 18.532], [6.439, 1.471, 23.963], [4.698, 9.945, 18.142], [5.001, 1.47, 22.437], [8.162, 3.952, 16.23], [10.257, 4.965, 22.433], [6.114, 10.219, 22.15], [8.884, 4.964, 23.901], [3.588, 6.725, 21.958], [10.251, 1.469, 22.434], [1.628, 2.974, 19.345], [4.999, 8.471, 22.443], [3.586, 10.223, 21.955], [7.587, 10.218, 23.535], [8.846, 3.21, 21.95], [0.796, 8.603, 18.705], [7.589, 6.718, 23.535], [7.59, 3.215, 23.533], [1.396, 8.034, 16.82], [4.29, 3.579, 18.076], [3.628, 8.475, 23.915], [5.978, 8.248, 18.508], [7.422, 4.925, 20.017], [8.84, 6.72, 21.951], [3.671, 10.115, 19.827], [8.725, 10.314, 19.881], [1.187, 8.47, 23.962], [9.929, 4.917, 20.267], [2.337, 6.72, 23.54], [8.467, 3.097, 19.777], [6.122, 3.218, 22.142], [10.09, 1.406, 20.306], [9.972, 10.212, 18.23], [0.612, 4.737, 18.572], [0.873, 3.217, 22.142], [6.445, 4.966, 23.963], [3.438, 3.372, 19.909], [3.593, 9.66, 15.671], [10.056, 8.534, 20.349], [2.338, 3.218, 23.536], [7.202, 6.599, 18.208], [1.365, 8.989, 14.414], [0.866, 6.72, 22.149], [7.585, 8.603, 19.675], [0.864, 10.221, 22.149], [8.632, 6.652, 19.783], [2.334, 10.221, 23.539], [8.88, 8.47, 23.906], [6.154, 4.808, 16.205], [6.003, 4.948, 18.417], [3.63, 1.47, 23.911], [3.595, 3.216, 21.954], [5.949, 5.449, 14.276], [6.114, 6.721, 22.152], [1.193, 4.967, 23.962], [10.251, 8.47, 22.435], [5.006, 4.967, 22.438], [8.322, 5.54, 14.973], [9.679, 4.989, 16.989], [1.029, 5.635, 14.642], [8.836, 10.22, 21.948], [4.76, 4.988, 20.3], [9.859, 2.972, 18.26], [6.44, 8.469, 23.965], [4.293, 1.509, 20.249], [4.913, 8.505, 20.338], [1.187, 1.473, 23.964], [2.298, 5.3, 19.846], [0.694, 1.441, 18.367], [1.932, 5.148, 17.16], [3.633, 4.969, 23.907], [8.88, 1.464, 23.908], [2.493, 8.088, 19.722], [6.362, 7.364, 14.102], [9.417, 7.893, 13.68], [1.872, -0.072, 19.09], [6.078, -0.068, 14.7], [8.727, 8.139, 16.198], [3.488, 6.605, 19.959], [4.931, 1.575, 16.365], [4.581, 6.696, 18.487], [8.957, 2.46, 15.271], [6.364, 9.057, 16.679], [7.514, 1.347, 19.813], [9.98, 6.686, 15.643], [3.501, 3.852, 15.348], [8.326, 1.786, 12.8], [2.493, 5.281, 15.527], [7.556, 9.034, 14.585], [5.104, 10.319, 16.258], [1.237, 7.513, 12.156], [2.085, 1.899, 16.966], [3.444, 6.786, 15.282], [3.621, 2.667, 16.662], [2.555, 8.323, 15.512], [0.352, 8.71, 13.043], [7.314, 3.442, 18.029]]}, "run_times": ["melt and quench of 2 cells with the learned potential PET-MAD, 64 runs (169 atoms): 3,075 to 6,263 s each on 4 vCPUs (AMD EPYC, Intel Xeon).", "r²SCAN relaxation, 128 runs (169 atoms): 196 to 2,552 s each on 16 vCPUs (AMD EPYC, Intel Xeon).", "HSE06 single point, 4 runs (169 atoms): 433 to 587 s each on 16 vCPUs (AMD EPYC)."]}